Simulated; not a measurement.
{"material": "amorphous Zn₆₁In₃₉ oxide", "family": "amorphous oxide semiconductors", "design": {"base": "Zn", "second": "In", "second_percent": 39, "third": null, "third_percent": 0, "fourth": null, "fourth_percent": 0}, "nominal_atomic_percent": {"In": 17.77, "O": 54.44, "Zn": 27.79}, "method": "One cell of this glass, which learned potentials quenched from the melt and DFT then relaxed. One cell's values scatter about the glass's. Springs kept the hot anions from pairing. So fast a quench leaves more disorder than a real glass has, and the composition may really crystallise or unmix. VASP then calculated the cells in r²SCAN+rVV10 at one k-point, without spin. A cell counts as relaxed if no force is over 0.15 eV/Å. A learned potential proposes how the ions follow a strain or a field, and directions in which it slides are pinned. That can leave one cell's modulus a fifth too high. The moduli are Voigt's averages, an upper bound. Neighbours are counted within 1.32 times the cation's usual distance to its three nearest anions, and their means are over the cations. The mean bond length averages each kind of bond's median. The formation energy is from the elements' crystals and molecules, whose runs had their own cutoff and k-meshes, with no correction. The electrons' responses are plain r²SCAN's. ε∞ is from our DFT code, by perturbation theory on a 3×3×3 mesh, with the cells as VASP had relaxed them. The ions' part of κ is VASP's, with Born charges from a finite field at one k-point. The spectrum is VASP's, of independent electrons on a 3×3×3 mesh, with the empty bands raised by HSE06's shift. Tauc's line is fitted where α is 30,000 to 200,000 per cm, and no gap is given where it ends well below the cells' lowest transitions. The index is at 633 nm, from our DFT code's ε∞, with that spectrum's dispersion.", "check_against_measurements": {"summary": "Against measurements on dense films and bulk glasses of oxides and oxynitrides, this method's mean error, and its root-mean-square error in a change, were: density 1% low and 5% (45 cases); Young's modulus 18% low and 21% (29 cases); index 1% high and 3% (34 cases); dielectric constant κ 3% low and 37% (76 cases); Tauc gap 13% low and 23% (31 cases, and 1 with no value). Over amorphous materials of all sorts, they were 1% high and 2% for 50 bond lengths, and 1% high and 13% for 53 coordination numbers. No formation energy or thermal conductivity was compared. Those cases had ε∞ from VASP's finite field at one k-point, so the index and κ with our DFT code's ε∞ haven't been compared with measurements.", "properties": {"density": {"bar": "met", "least_change_taken_as_resolved": "12%"}, "Young's modulus": {"bar": "missed, with an error in a change of 21% (23% among films), against a bar of 11% and 64% for predicting no change", "least_change_taken_as_resolved": "26%"}, "refractive index": {"bar": "missed, with an error in a change of 4.1% among films, against a bar of 3.5% and 19% for predicting no change", "least_change_taken_as_resolved": "7%"}, "dielectric constant κ": {"bar": "missed, with an error in a change of 37% (45% among films), against a bar of 15% and 90% for predicting no change", "least_change_taken_as_resolved": "57%"}, "mean bond length": {"bar": "missed, with an error in a change of 2.7% among films, against a bar of 2% and 22% for predicting no change", "least_change_taken_as_resolved": "4%"}, "mean coordination number": {"bar": "missed, with an error in a change of 13% (15% among films), against a bar of 10% and 69% for predicting no change", "least_change_taken_as_resolved": "17%"}}}, "atoms_in_the_cell": {"In": 18, "O": 55, "Zn": 28}, "density_g_per_cm3": 6.184, "youngs_modulus_gpa": 94.905, "mean_coordination": 4.761, "mean_bond_length_angstrom": 2.059, "formation_energy_ev_per_atom": -1.624, "static_dielectric_constant": 15.198, "refractive_index": 2.249, "bulk_modulus_gpa": 101.725, "shear_modulus_gpa": 35.294, "electronic_dielectric_constant": 4.547, "hse06_gap_between_levels_at_gamma_ev": 2.055, "failures": [], "structure_from_the_learned_potential": {"cubic_cell_side_angstrom": 10.891, "positions_angstrom": {"In": [[7.921, 2.346, 3.003], [7.659, 7.565, 10.025], [10.244, 7.923, 1.056], [7.734, 4.978, 0.955], [0.512, 1.93, 8.696], [6.499, 7.534, 7.071], [5.814, 2.336, 0.137], [7.387, 10.31, 1.686], [10.575, 2.247, 5.614], [8.208, 2.456, 8.408], [2.428, 8.71, 1.684], [7.699, 7.649, 3.957], [5.458, 4.603, 3.317], [2.629, 0.634, 4.361], [8.272, 4.525, 5.626], [2.184, 5.67, 3.987], [8.69, 10.42, 6.569], [0.988, 0.623, 0.887]], "O": [[2.978, 5.383, 10.249], [6.178, 0.193, 0.121], [0.053, 5.74, 4.273], [8.501, 9.618, 8.472], [4.518, 8.28, 6.144], [1.865, 2.093, 10.358], [10.082, 4.179, 6.639], [0.257, 6.239, 8.373], [0.431, 9.681, 1.83], [1.613, 4.356, 2.374], [3.948, 3.203, 3.858], [2.3, 9.899, 5.637], [8.948, 0.657, 2.279], [6.332, 8.849, 2.859], [6.029, 8.555, 8.984], [3.578, 9.97, 3.041], [10.793, 8.607, 9.813], [6.908, 0.907, 7.798], [2.463, 10.169, 0.0], [4.714, 3.012, 6.634], [7.25, 9.207, 5.605], [1.905, 7.76, 3.691], [10.181, 0.151, 5.058], [3.978, 5.984, 2.686], [8.313, 6.789, 8.204], [2.586, 5.503, 6.043], [9.658, 1.371, 7.334], [10.308, 8.57, 6.251], [7.268, 6.344, 5.485], [1.794, 3.481, 7.917], [8.462, 9.087, 0.397], [4.163, 8.004, 0.567], [9.983, 3.43, 9.308], [9.522, 8.293, 3.205], [5.054, 6.109, 7.999], [1.706, 2.14, 5.461], [1.542, 1.364, 2.713], [9.105, 6.362, 0.203], [6.91, 6.083, 2.693], [7.451, 4.137, 7.531], [6.427, 3.467, 1.804], [2.783, 8.01, 8.692], [1.313, 7.084, 0.83], [4.254, 10.802, 8.659], [4.608, 0.407, 5.427], [6.261, 6.234, 0.039], [10.265, 0.944, 10.478], [6.77, 3.419, 4.535], [4.751, 2.938, 9.318], [1.164, 0.043, 8.05], [7.635, 3.002, 10.368], [3.995, 1.754, 1.058], [6.288, 0.753, 3.151], [9.265, 3.704, 1.711], [9.403, 3.205, 4.242]], "Zn": [[9.578, 10.157, 9.947], [10.029, 7.86, 8.044], [6.682, 10.41, 9.152], [10.135, 10.315, 3.271], [0.59, 10.111, 6.421], [0.88, 5.05, 7.002], [3.773, 10.054, 6.927], [5.054, 1.525, 7.795], [2.578, 5.597, 1.211], [5.484, 7.263, 1.775], [10.863, 7.647, 4.581], [4.635, 6.309, 9.929], [5.903, 10.142, 4.496], [10.563, 4.354, 2.979], [4.219, 8.977, 9.759], [3.394, 0.888, 10.147], [4.683, 0.303, 2.065], [5.308, 2.174, 4.944], [9.457, 5.134, 8.51], [1.532, 9.499, 9.23], [5.561, 4.272, 7.845], [2.898, 3.414, 6.26], [9.504, 2.65, 0.157], [1.49, 6.762, 9.736], [2.873, 3.62, 9.519], [2.799, 2.806, 2.306], [3.363, 8.58, 4.607], [3.442, 6.909, 7.162]]}}, "structure_relaxed_by_dft": {"cubic_cell_side_angstrom": 10.866, "positions_angstrom": {"In": [[7.903, 2.347, 2.987], [7.641, 7.564, 9.985], [10.217, 7.902, 1.052], [7.714, 4.972, 0.936], [0.518, 1.937, 8.672], [6.463, 7.505, 7.051], [5.795, 2.333, 0.15], [7.376, 10.285, 1.688], [10.545, 2.231, 5.606], [8.204, 2.438, 8.391], [2.424, 8.69, 1.677], [7.684, 7.632, 3.952], [5.453, 4.613, 3.326], [2.616, 0.612, 4.355], [8.255, 4.516, 5.625], [2.182, 5.655, 3.975], [8.654, 10.388, 6.561], [0.996, 0.627, 0.884]], "O": [[2.973, 5.376, 10.219], [6.148, 0.181, 0.127], [0.053, 5.721, 4.29], [8.468, 9.583, 8.464], [4.518, 8.253, 6.126], [1.857, 2.099, 10.342], [10.055, 4.141, 6.635], [0.258, 6.225, 8.349], [0.437, 9.661, 1.818], [1.604, 4.347, 2.367], [3.927, 3.233, 3.877], [2.29, 9.852, 5.624], [8.939, 0.663, 2.258], [6.313, 8.833, 2.855], [5.997, 8.53, 8.957], [3.571, 9.94, 3.036], [10.766, 8.591, 9.788], [6.912, 0.891, 7.73], [2.477, 10.15, 10.86], [4.709, 3.013, 6.618], [7.231, 9.172, 5.589], [1.893, 7.74, 3.67], [10.139, 0.151, 5.046], [3.975, 5.988, 2.684], [8.281, 6.768, 8.167], [2.576, 5.488, 6.023], [9.654, 1.34, 7.338], [10.267, 8.559, 6.237], [7.225, 6.315, 5.465], [1.797, 3.47, 7.884], [8.439, 9.062, 0.404], [4.146, 7.978, 0.56], [9.969, 3.427, 9.301], [9.502, 8.275, 3.188], [5.031, 6.092, 7.98], [1.702, 2.121, 5.441], [1.535, 1.353, 2.717], [9.093, 6.343, 0.168], [6.918, 6.069, 2.685], [7.436, 4.114, 7.525], [6.397, 3.475, 1.801], [2.775, 8.001, 8.667], [1.304, 7.067, 0.83], [4.267, 10.78, 8.639], [4.583, 0.408, 5.416], [6.254, 6.225, 0.031], [10.25, 0.943, 10.442], [6.76, 3.409, 4.527], [4.739, 2.913, 9.3], [1.214, 0.063, 8.022], [7.618, 2.967, 10.346], [3.981, 1.755, 1.068], [6.284, 0.755, 3.144], [9.232, 3.703, 1.711], [9.384, 3.191, 4.231]], "Zn": [[9.545, 10.144, 9.931], [9.998, 7.84, 8.024], [6.642, 10.391, 9.117], [10.129, 10.295, 3.263], [0.586, 10.09, 6.415], [0.869, 5.038, 6.974], [3.751, 10.017, 6.921], [5.055, 1.52, 7.754], [2.575, 5.585, 1.204], [5.478, 7.252, 1.771], [10.845, 7.639, 4.574], [4.619, 6.328, 9.91], [5.883, 10.115, 4.492], [10.537, 4.342, 2.979], [4.206, 8.982, 9.749], [3.395, 0.908, 10.114], [4.679, 0.288, 2.052], [5.298, 2.169, 4.928], [9.428, 5.132, 8.526], [1.528, 9.482, 9.205], [5.55, 4.261, 7.847], [2.899, 3.407, 6.222], [9.496, 2.643, 0.169], [1.482, 6.749, 9.715], [2.869, 3.622, 9.487], [2.797, 2.803, 2.315], [3.362, 8.536, 4.592], [3.412, 6.885, 7.149]]}}, "run_times": ["r²SCAN response to a field in our DFT code, 4 runs (101 atoms): 30 to 37 s each on one H100."]}